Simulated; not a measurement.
{"series": "infrared bands: on several surfaces: SiH₃(NiPr₂) binds at X–H and loses NiPr₂ as HNiPr₂", "what_changes": "the surface", "about": "These values are gathered from the members' own records, and the series may have further members that aren't given here. A pair of members is compared in the methods that have both. The methods disagree on it if two put it in opposite orders, each by more than any stated margin, and it's otherwise too close to tell if one is within that margin. Signs are counted likewise. A percentage is null where the mean size is within the margin. Agreement between methods doesn't show that they're right.", "quantities": [{"quantity": "the harmonic wavenumber of the mean M–H stretch of MH₃, after the step, in cm⁻¹", "methods_and_checks": ["Plane-wave PAW DFT on slabs in VASP 6.6.1, with each method's force constants at its own minimum, for the atoms around the named group alone. In the quantity's name, M stands for an added group's central atom, A for one of the face's own atoms other than C, N, O or a chalcogen, and Hal for a halogen. A mean is over r²SCAN+rVV10's modes of that motion, by our code's assignment, whatever their phase or intensity, so neither it nor a highest mode need be where a member's band peaks. The other methods' modes are matched to those. Anharmonicity, which these values lack, lowers a stretch of H by about 4%, or more if it's hydrogen-bonded. Against 27 measured bands of groups on oxides and nitrides, mostly as powders or films, r²SCAN+rVV10's wavenumbers (with anharmonicity for stretches of H, and otherwise harmonic) are a median 1.5% off, or 27 cm⁻¹, with 11 too high. 25 are within 6%, and the worst is 9% off. Of 24 differences of 20 cm⁻¹ or more between like bands, 19 have the right sign, and their median error is 60%. 2 more measured bands couldn't be matched with a calculated one. 1 hadn't finished, and couldn't turn the verdict. That missed our marks, which were a median of 2.5%, nine in ten within 6%, four signs in five, and differences to 50%."], "members": [{"member": "amorphous InGaZnO₄ with 6.9 OH per nm²", "note": "Here it's the mean Si–H stretch of SiH₃ on O.", "r²SCAN+rVV10": 2173.0, "rev-vdW-DF2": 2110.0, "PBEsol": 2103.0}, {"member": "amorphous SiO₂ with 4.1 OH per nm²", "note": "Here it's the mean Si–H stretch of SiH₃ on O.", "r²SCAN+rVV10": 2227.0, "rev-vdW-DF2": 2160.0, "PBEsol": 2156.0}, {"member": "α-cristobalite SiO₂(101) with 4.9 single silanols per nm²", "note": "Here it's the mean Si–H stretch of SiH₃ on O.", "r²SCAN+rVV10": 2227.0, "rev-vdW-DF2": 2164.0, "PBEsol": 2152.0}, {"member": "β-Si₃N₄(0001) with 6.0 NH₂ and 6.0 NH per nm²", "note": "Here it's the mean Si–H stretch of SiH₃ on N.", "r²SCAN+rVV10": 2180.0, "rev-vdW-DF2": 2113.0, "PBEsol": 2113.0}], "agreement": {"margin": 10.0, "all methods": {"on_each_member's_sign": {"agree": 4, "disagree": 0}, "on_each_pair's_order": {"agree": 4, "disagree": 0, "too_close_to_tell": 2}}, "rev-vdW-DF2 against r²SCAN+rVV10": {"on_each_member's_sign": {"agree": 4, "disagree": 0}, "on_each_pair's_order": {"agree": 4, "disagree": 0, "too_close_to_tell": 2}, "mean_difference": -65.0, "mean_absolute_difference_as_percent_of_the_mean_size": 3.0, "mean_absolute_difference_in_changes_between_members_as_percent_of_their_mean_size": 7.7}, "PBEsol against r²SCAN+rVV10": {"on_each_member's_sign": {"agree": 4, "disagree": 0}, "on_each_pair's_order": {"agree": 4, "disagree": 0, "too_close_to_tell": 2}, "mean_difference": -70.8, "mean_absolute_difference_as_percent_of_the_mean_size": 3.2, "mean_absolute_difference_in_changes_between_members_as_percent_of_their_mean_size": 12.0}}}, {"quantity": "the harmonic wavenumber of the highest heavy-atom stretch of O on A and M, after the step, in cm⁻¹", "methods_and_checks": ["Plane-wave PAW DFT on slabs in VASP 6.6.1, with each method's force constants at its own minimum, for the atoms around the named group alone. In the quantity's name, M stands for an added group's central atom, A for one of the face's own atoms other than C, N, O or a chalcogen, and Hal for a halogen. A mean is over r²SCAN+rVV10's modes of that motion, by our code's assignment, whatever their phase or intensity, so neither it nor a highest mode need be where a member's band peaks. The other methods' modes are matched to those. Anharmonicity, which these values lack, lowers a stretch of H by about 4%, or more if it's hydrogen-bonded. Against 27 measured bands of groups on oxides and nitrides, mostly as powders or films, r²SCAN+rVV10's wavenumbers (with anharmonicity for stretches of H, and otherwise harmonic) are a median 1.5% off, or 27 cm⁻¹, with 11 too high. 25 are within 6%, and the worst is 9% off. Of 24 differences of 20 cm⁻¹ or more between like bands, 19 have the right sign, and their median error is 60%. 2 more measured bands couldn't be matched with a calculated one. 1 hadn't finished, and couldn't turn the verdict. That missed our marks, which were a median of 2.5%, nine in ten within 6%, four signs in five, and differences to 50%."], "members": [{"member": "amorphous InGaZnO₄ with 6.9 OH per nm²", "note": "Here it's the highest heavy-atom stretch of O on Ga and Si.", "r²SCAN+rVV10": 1019.0, "rev-vdW-DF2": 968.0, "PBEsol": 981.0}, {"member": "amorphous SiO₂ with 4.1 OH per nm²", "note": "Here it's the highest heavy-atom stretch of O on two Si.", "r²SCAN+rVV10": 1121.0, "rev-vdW-DF2": 1081.0, "PBEsol": 1101.0}, {"member": "α-cristobalite SiO₂(101) with 4.9 single silanols per nm²", "note": "Here it's the highest heavy-atom stretch of O on two Si.", "r²SCAN+rVV10": 1154.0, "rev-vdW-DF2": 1088.0, "PBEsol": 1144.0}], "agreement": {"margin": 10.0, "all methods": {"on_each_member's_sign": {"agree": 3, "disagree": 0}, "on_each_pair's_order": {"agree": 2, "disagree": 0, "too_close_to_tell": 1}}, "rev-vdW-DF2 against r²SCAN+rVV10": {"on_each_member's_sign": {"agree": 3, "disagree": 0}, "on_each_pair's_order": {"agree": 2, "disagree": 0, "too_close_to_tell": 1}, "mean_difference": -52.3, "mean_absolute_difference_as_percent_of_the_mean_size": 4.8, "mean_absolute_difference_in_changes_between_members_as_percent_of_their_mean_size": 19.3}, "PBEsol against r²SCAN+rVV10": {"on_each_member's_sign": {"agree": 3, "disagree": 0}, "on_each_pair's_order": {"agree": 3, "disagree": 0}, "mean_difference": -22.7, "mean_absolute_difference_as_percent_of_the_mean_size": 2.1, "mean_absolute_difference_in_changes_between_members_as_percent_of_their_mean_size": 20.7}}}, {"quantity": "the harmonic wavenumber of the mean umbrella of MH₃, after the step, in cm⁻¹", "methods_and_checks": ["Plane-wave PAW DFT on slabs in VASP 6.6.1, with each method's force constants at its own minimum, for the atoms around the named group alone. In the quantity's name, M stands for an added group's central atom, A for one of the face's own atoms other than C, N, O or a chalcogen, and Hal for a halogen. A mean is over r²SCAN+rVV10's modes of that motion, by our code's assignment, whatever their phase or intensity, so neither it nor a highest mode need be where a member's band peaks. The other methods' modes are matched to those. Anharmonicity, which these values lack, lowers a stretch of H by about 4%, or more if it's hydrogen-bonded. Against 27 measured bands of groups on oxides and nitrides, mostly as powders or films, r²SCAN+rVV10's wavenumbers (with anharmonicity for stretches of H, and otherwise harmonic) are a median 1.5% off, or 27 cm⁻¹, with 11 too high. 25 are within 6%, and the worst is 9% off. Of 24 differences of 20 cm⁻¹ or more between like bands, 19 have the right sign, and their median error is 60%. 2 more measured bands couldn't be matched with a calculated one. 1 hadn't finished, and couldn't turn the verdict. That missed our marks, which were a median of 2.5%, nine in ten within 6%, four signs in five, and differences to 50%."], "members": [{"member": "amorphous InGaZnO₄ with 6.9 OH per nm²", "note": "Here it's the mean umbrella of SiH₃ on O.", "r²SCAN+rVV10": 983.0, "rev-vdW-DF2": 952.0, "PBEsol": 935.0}, {"member": "amorphous SiO₂ with 4.1 OH per nm²", "note": "Here it's the mean umbrella of SiH₃ on O.", "r²SCAN+rVV10": 986.0, "rev-vdW-DF2": 954.0, "PBEsol": 957.0}, {"member": "α-cristobalite SiO₂(101) with 4.9 single silanols per nm²", "note": "Here it's the mean umbrella of SiH₃ on O.", "r²SCAN+rVV10": 996.0, "rev-vdW-DF2": 956.0, "PBEsol": 951.0}, {"member": "β-Si₃N₄(0001) with 6.0 NH₂ and 6.0 NH per nm²", "note": "Here it's the mean umbrella of SiH₃ on N.", "r²SCAN+rVV10": 991.0, "rev-vdW-DF2": 957.0, "PBEsol": 934.0}], "agreement": {"margin": 10.0, "all methods": {"on_each_member's_sign": {"agree": 4, "disagree": 0}, "on_each_pair's_order": {"agree": 0, "disagree": 0, "too_close_to_tell": 6}}, "rev-vdW-DF2 against r²SCAN+rVV10": {"on_each_member's_sign": {"agree": 4, "disagree": 0}, "on_each_pair's_order": {"agree": 0, "disagree": 0, "too_close_to_tell": 6}, "mean_difference": -34.2, "mean_absolute_difference_as_percent_of_the_mean_size": 3.5, "mean_absolute_difference_in_changes_between_members_as_percent_of_their_mean_size": null}, "PBEsol against r²SCAN+rVV10": {"on_each_member's_sign": {"agree": 4, "disagree": 0}, "on_each_pair's_order": {"agree": 1, "disagree": 0, "too_close_to_tell": 5}, "mean_difference": -44.8, "mean_absolute_difference_as_percent_of_the_mean_size": 4.5, "mean_absolute_difference_in_changes_between_members_as_percent_of_their_mean_size": null}}}]}